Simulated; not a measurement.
{"material": "amorphous SiO₂/largely crystalline HfO₂ with an oxide layer of 50% Rb and 50% Tb", "family": "dipole layers between amorphous silica and largely crystalline hafnia", "design": {"dopant": "Rb", "codopant": "Tb", "share": 50}, "added_cations_1e14_per_cm2": {"Rb": 3.63, "Tb": 3.63}, "method": "Learned potentials made this structure. NEP89 quenched the two films, and PET-MAD relaxed them, and then, with every mass set to 25 u, melted the middle of the stack at 5000 K, held it at 3200 K for 4.5 ps, cooled it to 1400 K in 9 ps and then to 100 K, and relaxed it. r²SCAN in our DFT code at 500 eV (PAW, Γ point, dipole correction) then relaxed it for up to 12 steps, towards 0.12 eV/Å. Atoms tagged 0 stayed where the potentials put them, and those tagged 2 moved as one body. The undoped stacks' and crystalline oxides' values were calculated beforehand in our DFT code, with the same PAW files. A threshold shift is the vacuum step of a blank, which is the same stack with a layer of HfO₂, less this stack's. The learned potential is poor for open 4f shells, so it melted Y in place of Tb, and only the DFT relaxation tells the two apart. There Tb is trivalent, with its 4f electrons held in the core, so their levels are left out of the gap.", "check_against_measurements": "This method missed its check: for six elements, differences between mean shifts were 0.32 V off, where 0.25 was allowed and predicting no change gives 0.44. That supports a large change's direction, and not its size. The other quantities are unchecked. No measured shift was compared for Rb. No measured shift was compared for Tb.", "limits": "There is no silicon channel, gate metal or fixed charge, and the layer was put at the interface by hand. The potentials have no explicit long-range electrostatics. PET-MAD's energies favour large dipoles more than r²SCAN's do, so it probably exaggerates differences between layers. The slab's free faces can set its gap. The melt's height is fixed by an assumed volume for each oxide, which the added thickness mostly repeats.", "note": "This is one small glass. Its step scatters from glass to glass by 0.6 to 1.2 V, depending on the layer, so only the mean of many is a prediction. A state's shares are as our DFT code divides it among the atoms, and another division would give other shares.", "caution": "Some of these results are doubtful; see the notes after them.", "zero_of_the_shifts": "The blank only adds HfO₂ to HfO₂, which should shift nothing, yet its vacuum step lies 0.26 ± 0.05 V from that of the stack with no layer, for an unknown cause. So the zero of these shifts is unsure by about that much, and those from the blank were mostly more negative than the measured ones.", "threshold_shift_of_all_cells_V": {"mean": -1.155, "standard_error": 0.095, "cells": 125, "mean_from_the_stack_with_no_layer": -0.887}, "r2SCAN": {"vacuum_step_hafnia_less_silica_eV": -0.276, "slab_gap_eV": 4.263, "highest_filled_state_shares": {"Si": 0.01, "O": 0.96, "Hf": 0.02, "Tb": 0.01, "Rb": 0.01}, "lowest_empty_state_shares": {"Si": 0.21, "O": 0.63, "Hf": 0.01, "Tb": 0.07, "Rb": 0.07}, "threshold_shift_V": -0.972, "largest_force_left_eV_per_angstrom": 0.127, "dopants": {"Rb": {"effective_coordination_number": 6.33, "oxygen_bond_angstrom": 2.964, "share_of_its_oxygens_on_Si": 0.62, "share_of_its_oxygens_on_Hf": 0.46}, "Tb": {"effective_coordination_number": 4.66, "oxygen_bond_angstrom": 2.221, "share_of_its_oxygens_on_Si": 0.5, "share_of_its_oxygens_on_Hf": 0.5}}, "Si_O_Si_bridges": 43, "oxygens_on_one_Si": 10, "O_O_bonds": 0}, "structure_from_the_learned_potentials": {"cell_angstrom": [10.5, 10.5, 29.0], "elements": "Si O O O O O O Si O Si O O Si O Si Si O O O O O O O Si O Si Si Si O Si O O Si O Si O O O Si Si O O O O O O Si Si O O O O O O Si Si O O O O O Si Si O O O O Si O Si O Si Hf O O Hf O O Hf Hf Hf O O Hf O O Hf O O O O O O Hf Hf O O Hf O O O O O O O O Hf O O Hf O O Hf Hf O O Hf O O O O O O Hf O Hf O O O Hf O O O Hf Hf Hf Hf O O O O O Hf Hf Tb Rb O O O O O O Rb Rb O O Rb Tb Tb Tb", "tags": "1110101010101110100110010101011000111110100101100001110011010011010000012111122211122211212122121112111211122212212212112221211112122121212122221111111111111111", "positions_angstrom": [[8.305, 3.615, 11.572], [0.348, 10.386, 11.791], [8.564, 6.93, 14.371], [4.388, 4.452, 5.965], [2.631, 1.102, 12.322], [7.135, 4.186, 5.898], [1.963, 3.46, 11.353], [8.097, 5.47, 6.274], [7.277, 2.388, 11.927], [2.338, 1.19, 5.71], [6.291, 1.499, 9.692], [5.652, 2.505, 7.342], [5.53, 7.579, 9.584], [6.788, 6.551, 9.828], [9.278, 5.966, 13.289], [0.326, 8.301, 8.334], [7.53, 9.676, 12.561], [5.387, 7.601, 7.943], [7.51, 8.94, 6.876], [5.394, 0.462, 11.943], [2.844, 9.344, 11.194], [2.685, 3.723, 7.677], [7.8, 0.941, 7.467], [0.546, 3.597, 10.48], [9.202, 10.196, 5.321], [5.902, 1.797, 11.244], [0.176, 9.542, 5.652], [2.596, 8.08, 10.241], [9.549, 5.746, 5.573], [3.076, 2.228, 11.243], [0.134, 5.147, 10.215], [5.148, 8.707, 5.681], [6.307, 1.23, 8.114], [0.181, 9.492, 7.266], [1.843, 10.113, 12.246], [9.131, 1.485, 16.614], [9.912, 7.821, 9.584], [3.972, 7.214, 10.04], [7.307, 5.241, 9.011], [5.132, 10.328, 5.937], [9.779, 2.949, 11.297], [1.743, 5.409, 5.737], [5.978, 4.854, 8.179], [1.542, 7.091, 11.023], [0.517, 6.892, 7.544], [3.155, 1.788, 9.659], [8.485, 2.445, 15.439], [0.481, 6.482, 5.97], [0.49, 7.967, 5.184], [2.345, 2.781, 5.252], [3.814, 0.568, 5.392], [5.895, 8.802, 10.581], [1.839, 8.592, 8.92], [0.286, 5.8, 13.89], [2.765, 4.144, 6.107], [6.256, 7.944, 6.612], [7.773, 4.213, 10.163], [5.116, 8.744, 13.294], [8.501, 5.274, 7.849], [4.604, 2.804, 11.491], [6.557, 0.323, 5.274], [7.849, 10.387, 6.205], [6.009, 9.438, 12.119], [9.484, 6.842, 11.897], [1.267, 0.123, 5.08], [0.835, 2.76, 9.136], [5.297, 0.058, 7.563], [2.272, 2.344, 8.423], [1.971, 1.234, 7.293], [5.749, 4.013, 6.788], [7.004, 6.656, 5.994], [10.487, 6.719, 10.669], [10.018, 2.238, 23.485], [6.781, 0.511, 20.226], [3.642, 7.767, 16.289], [0.777, 5.862, 19.735], [10.354, 0.255, 18.891], [3.621, 3.987, 23.912], [2.178, 7.485, 22.39], [4.769, 5.735, 23.478], [3.321, 4.077, 18.356], [9.418, 2.308, 14.13], [7.231, 8.865, 18.124], [10.017, 5.737, 23.493], [6.018, 5.736, 21.893], [6.06, 0.485, 23.859], [0.781, 2.122, 19.725], [4.379, 9.515, 18.603], [8.869, 7.488, 23.92], [9.735, 9.858, 14.827], [8.872, 0.494, 23.92], [2.039, 0.443, 20.254], [8.87, 3.986, 23.915], [4.767, 9.232, 23.483], [0.848, 9.234, 19.808], [0.768, 9.23, 21.908], [4.432, 1.795, 18.574], [8.385, 4.044, 18.205], [6.834, 2.722, 18.031], [0.812, 3.989, 23.858], [7.319, 7.436, 20.266], [4.583, 5.768, 18.115], [1.587, 0.305, 16.317], [3.296, 9.234, 22.096], [9.772, 5.61, 18.434], [1.929, 9.048, 18.161], [3.444, 7.522, 18.303], [8.548, 2.238, 22.096], [0.812, 0.487, 23.858], [7.434, 7.487, 22.386], [3.913, 3.714, 16.494], [3.62, 7.485, 23.91], [10.019, 9.236, 23.495], [5.864, 5.742, 19.725], [8.547, 9.239, 22.109], [3.292, 5.736, 22.094], [10.251, 10.404, 16.807], [0.775, 2.236, 21.902], [4.653, 4.02, 19.921], [7.235, 4.04, 20.222], [0.766, 5.74, 21.906], [3.299, 2.234, 22.101], [6.061, 3.992, 23.858], [5.948, 2.356, 19.789], [3.621, 0.483, 23.914], [6.042, 9.146, 19.686], [1.755, 4.012, 20.188], [1.967, 2.332, 18.144], [4.799, 7.465, 19.914], [7.435, 0.488, 22.392], [2.053, 7.459, 20.229], [8.546, 5.738, 22.105], [6.06, 7.482, 23.854], [8.571, 7.41, 18.507], [7.432, 3.988, 22.386], [3.007, 0.406, 17.862], [4.767, 2.235, 23.49], [9.665, 3.036, 19.282], [6.021, 2.242, 21.908], [7.259, 5.827, 18.173], [0.811, 7.488, 23.868], [6.021, 9.231, 21.901], [2.183, 3.985, 22.385], [2.184, 0.484, 22.387], [9.18, 0.477, 12.984], [5.998, 5.825, 15.688], [4.223, 0.4, 16.206], [6.99, 1.934, 15.074], [1.861, 9.218, 13.625], [9.783, 8.332, 17.025], [2.075, 5.777, 18.204], [10.03, 7.694, 19.863], [1.176, 3.315, 15.417], [3.108, 5.721, 12.81], [8.509, 3.919, 16.176], [8.373, 4.686, 12.779], [7.044, 9.327, 15.429], [10.478, 7.845, 14.963], [3.633, 9.311, 14.863], [5.39, 2.177, 16.481]]}, "structure_after_r2SCAN": {"cell_angstrom": [10.5, 10.5, 29.0], "elements": "Si O O O O O O Si O Si O O Si O Si Si O O O O O O O Si O Si Si Si O Si O O Si O Si O O O Si Si O O O O O O Si Si O O O O O O Si Si O O O O O Si Si O O O O Si O Si O Si Hf O O Hf O O Hf Hf Hf O O Hf O O Hf O O O O O O Hf Hf O O Hf O O O O O O O O Hf O O Hf O O Hf Hf O O Hf O O O O O O Hf O Hf O O O Hf O O O Hf Hf Hf Hf O O O O O Hf Hf Tb Rb O O O O O O Rb Rb O O Rb Tb Tb Tb", "tags": "1110101010101110100110010101011000111110100101100001110011010011010000012111122211122211212122121112111211122212212212112221211112122121212122221111111111111111", "positions_angstrom": [[8.373, 3.65, 11.552], [0.515, 10.28, 11.712], [8.968, 6.898, 14.387], [4.388, 4.452, 5.965], [2.751, 1.088, 12.291], [7.135, 4.186, 5.898], [2.018, 3.444, 11.328], [8.097, 5.47, 6.274], [7.309, 2.467, 11.939], [2.338, 1.19, 5.71], [6.337, 1.527, 9.685], [5.652, 2.505, 7.342], [5.575, 7.614, 9.559], [6.802, 6.566, 9.82], [9.56, 5.895, 13.27], [0.326, 8.301, 8.334], [7.75, 9.7, 12.334], [5.387, 7.601, 7.943], [7.51, 8.94, 6.876], [5.538, 0.46, 11.956], [3.006, 9.411, 11.026], [2.685, 3.723, 7.677], [7.8, 0.941, 7.467], [0.601, 3.607, 10.468], [9.202, 10.196, 5.321], [5.972, 1.814, 11.245], [0.176, 9.542, 5.652], [2.664, 8.104, 10.171], [9.549, 5.746, 5.573], [3.135, 2.23, 11.208], [0.241, 5.165, 10.189], [5.148, 8.707, 5.681], [6.307, 1.23, 8.114], [0.181, 9.492, 7.266], [2.018, 10.078, 12.149], [10.258, 1.818, 16.393], [9.945, 7.824, 9.594], [4.041, 7.226, 10.037], [7.31, 5.254, 9.011], [5.132, 10.328, 5.937], [9.796, 2.943, 11.186], [1.743, 5.409, 5.737], [5.978, 4.854, 8.179], [1.617, 7.157, 11.004], [0.517, 6.892, 7.544], [3.202, 1.796, 9.626], [9.413, 2.494, 15.135], [0.481, 6.482, 5.97], [0.49, 7.967, 5.184], [2.345, 2.781, 5.252], [3.814, 0.568, 5.392], [6.009, 8.924, 10.382], [1.874, 8.566, 8.851], [0.626, 5.737, 13.638], [2.765, 4.144, 6.107], [6.256, 7.944, 6.612], [7.788, 4.267, 10.18], [5.381, 8.59, 13.031], [8.501, 5.274, 7.849], [4.659, 2.8, 11.478], [6.557, 0.323, 5.274], [7.849, 10.387, 6.205], [6.225, 9.442, 11.952], [9.57, 6.818, 11.884], [1.267, 0.123, 5.08], [0.852, 2.749, 9.128], [5.297, 0.058, 7.563], [2.272, 2.344, 8.423], [1.971, 1.234, 7.293], [5.749, 4.013, 6.788], [7.004, 6.656, 5.994], [10.576, 6.73, 10.662], [11.002, 2.148, 23.067], [7.755, 0.427, 19.817], [4.489, 7.713, 15.976], [1.679, 5.732, 19.305], [11.218, 0.215, 18.574], [4.604, 3.897, 23.494], [3.161, 7.396, 21.972], [5.752, 5.646, 23.06], [4.257, 3.987, 17.995], [10.296, 2.375, 13.804], [8.196, 8.819, 17.737], [11.0, 5.648, 23.076], [7.002, 5.646, 21.475], [7.044, 0.395, 23.442], [1.702, 2.07, 19.343], [5.34, 9.47, 18.223], [9.852, 7.399, 23.503], [10.131, 9.938, 14.689], [9.855, 0.404, 23.502], [2.986, 0.357, 19.816], [9.853, 3.896, 23.498], [5.75, 9.143, 23.066], [1.734, 9.133, 19.409], [1.751, 9.141, 21.491], [5.362, 1.723, 18.188], [9.297, 3.964, 17.807], [7.799, 2.555, 17.639], [1.795, 3.899, 23.44], [8.27, 7.35, 19.852], [5.474, 5.686, 17.765], [2.351, 0.143, 15.969], [4.279, 9.144, 21.678], [10.691, 5.554, 17.946], [2.884, 8.989, 17.824], [4.345, 7.444, 17.988], [9.531, 2.149, 21.678], [1.795, 0.398, 23.44], [8.417, 7.398, 21.969], [4.846, 3.611, 16.117], [4.603, 7.396, 23.493], [11.002, 9.147, 23.078], [6.799, 5.658, 19.333], [9.53, 9.15, 21.691], [4.276, 5.646, 21.677], [10.996, 10.458, 16.504], [1.758, 2.147, 21.485], [5.616, 3.925, 19.533], [8.194, 3.951, 19.784], [1.75, 5.651, 21.489], [4.282, 2.145, 21.684], [7.044, 3.903, 23.441], [6.902, 2.263, 19.39], [4.604, 0.394, 23.497], [6.999, 9.076, 19.291], [2.767, 3.918, 19.781], [2.876, 2.243, 17.742], [5.752, 7.4, 19.528], [8.418, 0.399, 21.974], [2.976, 7.351, 19.809], [9.529, 5.649, 21.688], [7.043, 7.392, 23.436], [9.491, 7.31, 18.118], [8.415, 3.899, 21.969], [3.903, 0.344, 17.576], [5.75, 2.146, 23.073], [10.674, 3.153, 18.988], [7.004, 2.152, 21.49], [8.163, 5.733, 17.778], [1.794, 7.398, 23.45], [7.004, 9.142, 21.484], [3.166, 3.896, 21.968], [3.167, 0.395, 21.97], [9.38, 0.558, 12.91], [6.609, 5.701, 15.298], [4.992, 0.361, 15.834], [8.058, 1.624, 14.776], [2.157, 9.1, 13.458], [10.734, 8.341, 16.74], [2.985, 5.669, 17.812], [10.96, 7.569, 19.478], [2.184, 3.039, 14.974], [3.43, 5.853, 12.69], [9.108, 3.977, 15.734], [8.547, 4.662, 12.797], [7.406, 9.084, 15.199], [10.948, 7.9, 14.619], [4.038, 9.293, 14.669], [6.313, 2.056, 16.083]]}, "notes_on_the_results": {"known_limit": "Where our DFT code holds a lanthanide's 4f shell in the core, it uses pslibrary's PAW files with an added f projector. That projector was set by agreement with VASP, so a repeat in VASP isn't wholly independent. "}, "run_times": ["melt and quench of 2 cells with the learned potential PET-MAD, 64 runs (160 atoms): 2,003 to 4,885 s each on 4 vCPUs (AMD EPYC, Intel Xeon).", "r²SCAN relaxation in our DFT code, 125 runs (160 atoms): 117 to 984 s each on 16 vCPUs (AMD EPYC, Intel Xeon).", "HSE06 single point in our DFT code, 4 runs (160 atoms): 508 to 634 s each on 16 vCPUs (AMD EPYC)."]}